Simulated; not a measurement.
{"formula": "C8H12I2N4Se2", "space_group": "P-1", "property": "band gap", "method": {"name": "HSE06, without phonons or spin–orbit coupling, but for the values that name the coupling", "program": "dft", "known_error": ""}, "notes": ["The change that spin–orbit coupling makes to the gap is from HSE06 made self-consistent with it.", "Coordinates of k are in the reciprocal axes of the conventional cell."], "structure": {"cell": {"a": 6.63, "b": 10.322, "c": 11.91, "alpha": 68.14, "beta": 82.38, "gamma": 79.03}, "sites": [["C", "2i", 0.0182, 0.0638, 0.3022], ["C", "2i", 0.0151, 0.4648, 0.7262], ["C", "2i", 0.0988, 0.0668, 0.7789], ["C", "2i", 0.1433, 0.5665, 0.858], ["C", "2i", 0.1602, 0.0452, 0.2134], ["C", "2i", 0.2191, 0.3988, 0.1991], ["C", "2i", 0.3138, 0.4391, 0.2728], ["C", "2i", 0.3189, 0.0203, 0.6085], ["H", "2i", 0.0151, 0.1195, 0.3633], ["H", "2i", 0.0714, 0.6055, 0.9291], ["H", "2i", 0.1613, 0.924, 0.1018], ["H", "2i", 0.1897, 0.5724, 0.374], ["H", "2i", 0.2518, 0.4699, 0.8953], ["H", "2i", 0.2249, 0.648, 0.7915], ["H", "2i", 0.2815, 0.3373, 0.1429], ["H", "2i", 0.3066, 0.0815, 0.18], ["H", "2i", 0.3447, 0.9316, 0.577], ["H", "2i", 0.2901, 0.12, 0.5323], ["H", "2i", 0.4708, 0.417, 0.2969], ["H", "2i", 0.4518, 1.0218, 0.6526], ["N", "2i", 0.016, 0.46, 0.2001], ["N", "2i", 0.0849, 0.9638, 0.166], ["N", "2i", 0.1406, 0.006, 0.6945], ["N", "2i", 0.1667, 0.5228, 0.3171], ["Se", "2i", 0.2684, 0.3773, 0.675], ["Se", "2i", 0.281, 0.1461, 0.8353], ["I", "2i", 0.2508, 0.7128, 0.4931], ["I", "2i", 0.3775, 0.7735, 0.9955]], "relaxed_in": "r²SCAN+rVV10", "starting_structure": "a measured one from the Crystallography Open Database"}, "values": {"band_gap_eV": 2.95, "gap_type": "indirect", "valence_top_at": "zone-boundary point k = (0, 0.5, 0.5)", "conduction_bottom_at": "zone-boundary point k = (0.5, 0.5, 0)", "least_direct_gap_eV": 3.05, "least_direct_gap_at": "Γ", "band_gap_with_spin_orbit_eV": 2.81, "least_direct_gap_with_spin_orbit_eV": 2.89}, "ground_state": {"method": "r²SCAN+rVV10", "program": "dft", "energy_above_hull_meV_per_atom": 210, "band_gap_eV": 2.36, "band_gap_with_spin_orbit_eV": 2.23, "magnetic_order": "none"}, "run_times": {"this_property": ["HSE06 single point with band energies, 2 runs (56 atoms): 34 s (8 k-points, bands at 1 k-point) and 65 s (12 k-points, bands at 5 k-points) on 32 vCPUs (Intel Xeon).", "HSE06+SOC single point with band energies (56 atoms, 8 k-points, bands at 1 k-point): 3.3 min on 32 vCPUs (Intel Xeon).", "Together these used 2.6 vCPU-hours."]}}